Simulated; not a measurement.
{"formula": "GaTe", "space_group": "C2/m", "property": "sound speeds, the Debye temperature, and rough estimates of the thermal conductivity", "method": {"name": "Christoffel's equation for sound, starting from the crystal as relaxed in optB86b-vdW", "program": "VASP 6.6.1", "run_in": "optB86b-vdW", "by_quantity": ["Debye temperature, longitudinal speed of sound, transverse speed of sound: optB86b-vdW, from the elastic constants"], "in_general": "The elastic constants, from strained cells in the ground state's own method, give the speeds and the Debye temperature. Cahill's model gives the conductivity of a glass, and Slack's formula a rough one for the crystal, with no scattering calculated and the anharmonicity guessed from Poisson's ratio. In our test on 51 measured crystals, with r²SCAN's elastic constants, Slack's was typically off by a factor of 2.6, either way. The ground state's own program gives the stresses. Our own scripts fit the elastic constants to them, and apply the published formulas."}, "structure": {"cell": {"a": 17.415, "b": 4.124, "c": 10.494, "beta": 103.74}, "sites": [["Ga", "4i", 0.0634, 0, 0.0822], ["Ga", "4i", 0.259, 0, 0.7006], ["Ga", "4i", 0.3635, 0, 0.5809], ["Te", "4i", 0.0385, 0, 0.3285], ["Te", "4i", 0.3428, 0, 0.3201], ["Te", "4i", 0.3424, 0, 0.9515]], "relaxed_in": "optB86b-vdW", "starting_structure": "a measured one from the Crystallography Open Database"}, "values": {"longitudinal_sound_speed_of_a_polycrystal_in_km/s": 2.84, "shear_sound_speed_of_a_polycrystal_in_km/s": 1.65, "Debye_mean_of_the_sound_speeds_in_km/s": 1.74, "highest_sound_speed_in_any_direction_in_km/s": 3.66, "lowest_sound_speed_in_any_direction_in_km/s": 1.12, "acoustic_impedance_of_a_polycrystal_in_MRayl": 15.3, "Debye_temperature_from_the_elastic_constants_in_K": 166, "least_lattice_thermal_conductivity_at_300_K_by_Cahill's_model_in_W/(m_K)": 0.34, "lattice_thermal_conductivity_at_300_K_by_Slack's_formula_in_W/(m_K)": 1.3}, "notes_on_the_results": {"notes": ["Sound, from the elastic constants by VASP's optB86b-vdW: in a polycrystal 2.84 km/s lengthwise and 1.65 in shear, from a bulk modulus of 23.9 GPa, a shear modulus of 14.6 GPa and a density of 5.37 g/cm³. Its acoustic impedance is 15.3 MRayl.", "The three waves' speeds in km/s are 2.51, 1.96 and 1.33 along a; 3.66, 2.16 and 1.12 along b; 3.27, 1.32 and 1.22 along c. Over all directions they range from 1.12 to 3.66.", "Debye temperature: 166 K, from a mean speed of 1.74 km/s, which is over the single crystal's directions and weights the slowest waves most.", "Cahill's model gives 0.34 W/(m K) at 300 K for the conductivity that its lattice would have as a glass, which is roughly the least that it could have.", "Slack's formula gives 1.3 W/(m K) at 300 K, for 12 atoms in the primitive cell and a Grüneisen parameter of 1.48, which is only guessed from Poisson's ratio, 0.25. No scattering of phonons was calculated."]}, "run_times": {"this_calculation": ["The learned potential PET-OMat, finite-difference Hessian to precondition DFT's relaxation, 9 runs (12 atoms): 10 to 12 s each on 4 vCPUs, summing to 1.7 min.", "VASP, optB86b-vdW relaxation in a fixed cell for the elastic constants, 9 runs (12 atoms, 144 k-points): from 6.2 min (2 steps) to 17 min (3 steps) on 16 vCPUs, summing to 93 min.", "VASP, optB86b-vdW single point for the elastic constants (12 atoms, 144 k-points): 3.7 min on 16 vCPUs (Intel Xeon).", "Together these used 26 vCPU-hours."]}}